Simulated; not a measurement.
{"formula": "Bi3InSn2Se8", "space_group": "C2/m", "property": "point defect", "of": {"defect": "In on Bi's site", "site": ["Bi", "2a", 0, 0, 0]}, "method": {"name": "r²SCAN+rVV10 supercell at one k-point, searched from several starting structures in PBEsol, corrected for its size, and set against HSE06's band edges", "program": "VASP 6.6.1, with our DFT code for the band edges and the permittivity, and pydefect 0.10.1 for the correction", "known_error": "This sort of defect wasn't checked systematically, but donors' levels deeper than 0.1 eV were 0.4 eV from measured ones on average, and anion vacancies' 0.6 eV; formation energies were 0.5 eV off for Schottky and Frenkel pairs, nearly all in halides, and a like calculation of neutral oxygen vacancies was 0.8 eV off."}, "notes": ["The remaining notes are on the crystal's structure and ground state.", "Without spin–orbit coupling, the gap in r²SCAN+rVV10 of a compound of Pb, Bi or Po can be far wider than the real one, as it is in PbTe and Bi₂Te₃.", "With spin–orbit coupling a gap in r²SCAN+rVV10 is usually too narrow, so it needn't be nearer the real one than the gap without."], "caution": "Some of these results are doubtful; see the notes after them.", "structure": {"cell": {"a": 13.636, "b": 4.123, "c": 15.429, "beta": 114.09}, "sites": [["Bi", "2a", 0, 0, 0], ["Bi", "4i", 0.3495, 0, 0.1396], ["In", "2d", 0, 0.5, 0.5], ["Sn", "4i", 0.2819, 0, 0.6428], ["Se", "4i", 0.0028, 0, 0.1918], ["Se", "4i", 0.1184, 0, 0.4648], ["Se", "4i", 0.3354, 0, 0.9365], ["Se", "4i", 0.3397, 0, 0.3209]], "relaxed_in": "r²SCAN+rVV10", "starting_structure": "a calculated one from the Open Quantum Materials Database"}, "values": {"host_band_gap_eV": 0.65, "stable_charges": [0], "further_charges_may_be_stable": true, "transition_levels": [], "formation_energy_with_fermi_level_at_valence_band_top_eV": {"0": 0.07, "-1": 1.14, "-2": 2.21}, "formation_energy_with_fermi_level_in_mid_gap_eV": 0.07, "growth_for_these_energies": {"favours_the_defect": "most", "chemical_potentials_from_elements_at_0_K_eV": {"In": -1.12, "Bi": -0.54}, "in_equilibrium_with": ["the phases into which the crystal would decompose, in its place", "solid Bi₂Se₃ from the Materials Project", "solid In₂Se₃ (structure by analogy)"]}}, "ground_state": {"method": "r²SCAN+rVV10", "program": "our DFT code", "energy_above_hull_meV_per_atom": 8, "magnetic_order": "none"}, "notes_on_the_results": {"notes": ["Charges from 0 to −2 were calculated, in a supercell of 70 atoms whose images lie 12.4 Å apart. There, at one mean-value k-point, away from Γ, VASP relaxed ten defect structures with PBEsol, and then, with r²SCAN+rVV10, the best at each charge that the defect held. A relaxation stops, often at its first step in the second functional, once it is predicted to gain under 4 meV more in the first or 8 meV in the second, and that gain is counted. One that runs out of steps may have up to 50 meV left. The size correction (after Kumagai and Oba) uses a static permittivity of 26 to 69 by axis. Of two sites it is on the one that is lowest at a charge of −2, by 0.03 eV in PBEsol. Its other charges were started only there, and on another site its levels may differ.", "Aligned by the mean electrostatic potential, HSE06's valence-band top lies 0.14 eV below r²SCAN+rVV10's, and its conduction-band bottom 0.05 eV above r²SCAN+rVV10's, whose gap is 0.46 eV with the supercell's settings. Spin–orbit coupling is left out, and may narrow that gap by up to about 1 eV. Unless it is said below, a deep level stays put while those edges move, so its depth changes by that edge's shift.", "The defect is neutral at every Fermi level, with no level in the gap. No negative state was found to be stable in the gap (though the crossing (0/−1) lies only 0.42 eV inside the conduction band).", "At a charge of 0, it has 6 Se at 2.71 to 2.84 Å, where Bi had 6 Se at 2.91 to 2.94 Å.", "These energies put the crystal 8 meV per atom above its competing phases of other formulas, which is within the functional's error, so it is taken as level with them, which narrows the chemical potentials' range or fixes them.", "No run was made at a positive charge, since the search stops where PBEsol shows no level of the defect's own for more holes, so such a state isn't ruled out.", "At a charge of −1 and −2, where it isn't stable, the last carriers may be the band's own, which only so small a cell holds near the defect. Only the nearest neighbours are listed, so longer bonds may be left out.", "The remaining notes are on the crystal's structure and ground state.", "Spin–orbit coupling takes the ground state's density of states at the Fermi level from 0.00 to 0.03 per eV per atom."]}, "run_times": {"this_property": ["Our DFT code, r²SCAN single point (14 atoms, 36 k-points): 12 s on 4 vCPUs (AMD EPYC).", "Our DFT code, r²SCAN single point (14 atoms, 135 k-points): 10 s on 16 vCPUs (Intel Xeon).", "Our DFT code, r²SCAN single point with band energies, 3 runs (14 atoms, 80 k-points): from 26 s (bands at 10 k-points) to 75 s (bands at 98 k-points) on 4 vCPUs (Intel Xeon), summing to 2.2 min.", "Our DFT code, r²SCAN single point with band energies, 3 runs (14 atoms): from 7 s (64 k-points, bands at 4 k-points) to 15 s (80 k-points, bands at 10 k-points) on 16 vCPUs, summing to 32 s.", "Our DFT code, HSE06 single point with band energies (14 atoms, 40 k-points, bands at 4 k-points): 3.2 min on 32 vCPUs (AMD EPYC).", "Our DFT code, r²SCAN DFPT Γ-point phonons, permittivity and Born charges with their ground state (14 atoms, 135 k-points, 270-point k-mesh for the density and further k-points of its own for the field's response): 5.9 min on 16 vCPUs (AMD EPYC).", "pydefect, finite-size charge corrections, 9 runs: 2 to 3 s each on 4 vCPUs, summing to 19 s.", "Its runs, timed or not, include those on the perfect crystal, and any on an element, but not those behind its hull of competing phases."]}}